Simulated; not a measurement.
{"formula": "CaAg2RuF8", "space_group": "P2/m", "property": "band gap", "method": {"name": "HSE06, without phonons or spin–orbit coupling", "program": "dft", "known_error": "In our one test on a magnet of a 4d or 5d metal HSE06's gap was about 2 eV wider than the measured one, and in 44 magnetic insulators of 3d metals it missed by 0.7 eV on average."}, "notes": ["Whether the gap is direct is judged in the zone of the magnetic cell, which is twice as large as the crystal's primitive cell and folds its bands.", "The remaining notes are on the crystal's structure and ground state.", "r²SCAN can choose the wrong magnetic order, or give one to a crystal that really has none."], "caution": "The crystal's structure or ground state is in some doubt; see the notes after the results.", "structure": {"cell": {"a": 4.362, "b": 7.057, "c": 5.662, "beta": 94.44}, "sites": [["Ag", "2i", 0, 0.2517, 0], ["Ca", "1g", 0.5, 0, 0.5], ["Ru", "1h", 0.5, 0.5, 0.5], ["F", "2m", 0.0698, 0, 0.2659], ["F", "2n", 0.1357, 0.5, 0.2971], ["F", "4o", 0.3849, 0.2872, 0.6996]], "relaxed_in": "r²SCAN", "starting_structure": "a calculated one from the Alexandria database"}, "values": {"band_gap_eV": 2.11, "gap_type": "indirect, but nearly direct", "least_direct_gap_eV": 2.13}, "ground_state": {"method": "r²SCAN", "program": "dft", "energy_above_hull_meV_per_atom": 64, "band_gap_eV": 0.82, "magnetic_order": "antiferromagnetic"}, "notes_on_the_results": {"notes": ["The remaining notes are on the crystal's structure and ground state.", "The crystal's relaxation moved far from the starting structure.", "The ground state leaves out spin–orbit coupling, which is strong on Ru, and can change or remove the moments, and with them the order and any gap."]}, "run_times": {"this_property": ["HSE06 single point with band energies (24 atoms, 24 k-points, bands at 6 k-points, spin-polarised): 99 s on 16 vCPUs (AMD EPYC)."]}}